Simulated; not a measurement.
{"material": "amorphous Si₄₆Al₂₉Sr₂₅ oxide", "family": "silicate glasses and oxynitrides", "design": {"base": "Si", "second": "Al", "second_percent": 29, "third": "Sr", "third_percent": 25, "fourth": null, "fourth_percent": 0, "nitrogen": 0}, "nominal_atomic_percent": {"Al": 11.13, "O": 61.61, "Si": 17.66, "Sr": 9.6}, "method": "One cell of this glass, which learned potentials quenched from the melt and DFT then relaxed. One cell's values scatter about the glass's. Springs kept the hot anions from pairing. So fast a quench leaves more disorder than a real glass has, and the composition may really crystallise or unmix. VASP then calculated the cells in r²SCAN+rVV10 at one k-point, without spin. A cell counts as relaxed if no force is over 0.15 eV/Å. A learned potential proposes how the ions follow a strain or a field, and directions in which it slides are pinned. That can leave one cell's modulus a fifth too high. The moduli are Voigt's averages, an upper bound. Neighbours are counted within 1.32 times the cation's usual distance to its three nearest anions, and their means are over the cations. The mean bond length averages each kind of bond's median. The formation energy is from the elements' crystals and molecules, whose runs had their own cutoff and k-meshes, with no correction. The electrons' responses are plain r²SCAN's. The spectrum is of independent electrons on a finer mesh, with the empty bands raised by HSE06's shift. Tauc's line is fitted where α is 30,000 to 200,000 per cm, and no gap is given where it ends well below the cells' lowest transitions. The index is at 633 nm, from ε∞ in a finite field, with that spectrum's dispersion.", "check_against_measurements": {"summary": "Against measurements on dense films and bulk glasses of oxides and oxynitrides, this method's mean error, and its root-mean-square error in a change, were: density 1% low and 5% (45 cases); Young's modulus 18% low and 21% (29 cases); index 1% high and 3% (34 cases); dielectric constant κ 3% low and 37% (76 cases); Tauc gap 13% low and 23% (31 cases, and 1 with no value). Over amorphous materials of all sorts, they were 1% high and 2% for 50 bond lengths, and 1% high and 13% for 53 coordination numbers. No formation energy or thermal conductivity was compared.", "properties": {"density": {"bar": "met", "least_change_taken_as_resolved": "12%"}, "Young's modulus": {"bar": "missed, with an error in a change of 21% (23% among films), against a bar of 11% and 64% for predicting no change", "least_change_taken_as_resolved": "26%"}, "refractive index": {"bar": "missed, with an error in a change of 4.1% among films, against a bar of 3.5% and 19% for predicting no change", "least_change_taken_as_resolved": "7%"}, "dielectric constant κ": {"bar": "missed, with an error in a change of 37% (45% among films), against a bar of 15% and 90% for predicting no change", "least_change_taken_as_resolved": "57%"}, "Tauc gap": {"bar": "missed, with an error in a change of 23%, against a bar of 9% and 39% for predicting no change", "least_change_taken_as_resolved": "26%"}, "mean bond length": {"bar": "missed, with an error in a change of 2.7% among films, against a bar of 2% and 22% for predicting no change", "least_change_taken_as_resolved": "4%"}, "mean coordination number": {"bar": "missed, with an error in a change of 13% (15% among films), against a bar of 10% and 69% for predicting no change", "least_change_taken_as_resolved": "17%"}}}, "atoms_in_the_cell": {"Al": 12, "O": 63, "Si": 18, "Sr": 9}, "density_g_per_cm3": 3.11, "youngs_modulus_gpa": 76.106, "mean_coordination": 4.795, "mean_bond_length_angstrom": 2.031, "formation_energy_ev_per_atom": -3.161, "static_dielectric_constant": 7.985, "refractive_index": 1.598, "tauc_gap_ev": 6.304, "bulk_modulus_gpa": 60.058, "shear_modulus_gpa": 29.526, "electronic_dielectric_constant": 2.516, "hse06_gap_between_levels_at_gamma_ev": 4.853, "failures": [], "structure_from_the_learned_potential": {"cubic_cell_side_angstrom": 11.233, "positions_angstrom": {"Al": [[3.652, 7.096, 11.148], [0.618, 7.957, 0.753], [5.227, 5.786, 5.738], [7.355, 1.62, 4.507], [2.514, 0.235, 2.913], [2.646, 4.95, 9.014], [9.426, 7.697, 7.939], [8.911, 9.497, 5.377], [9.75, 9.832, 10.477], [0.598, 3.002, 6.008], [6.276, 3.192, 2.134], [7.808, 3.996, 10.832]], "O": [[8.23, 10.562, 6.609], [4.715, 3.804, 2.597], [2.114, 9.326, 4.344], [3.667, 5.022, 5.334], [9.444, 0.242, 9.561], [1.392, 1.247, 8.95], [11.14, 6.407, 0.464], [0.108, 9.364, 11.068], [8.278, 9.254, 11.176], [5.884, 10.457, 7.825], [9.509, 8.116, 6.239], [4.699, 8.55, 0.386], [8.47, 5.435, 4.742], [6.915, 4.894, 9.582], [7.999, 4.804, 7.2], [2.736, 3.673, 0.734], [6.83, 0.429, 10.54], [10.959, 1.21, 3.065], [8.637, 0.606, 3.961], [3.401, 7.958, 2.615], [8.261, 2.853, 5.334], [10.394, 10.382, 4.915], [7.381, 1.281, 8.133], [1.84, 5.647, 7.532], [2.676, 0.417, 4.663], [1.032, 4.361, 4.945], [9.767, 5.69, 2.584], [2.145, 2.38, 6.607], [0.769, 1.672, 0.667], [6.441, 3.27, 0.421], [3.898, 0.93, 8.035], [9.354, 4.515, 0.217], [7.322, 6.773, 2.764], [2.525, 5.038, 2.914], [5.82, 8.969, 2.724], [0.716, 7.935, 2.545], [1.23, 10.76, 1.931], [3.812, 10.559, 1.999], [3.955, 10.076, 6.253], [7.823, 8.918, 4.173], [2.344, 2.027, 2.658], [4.214, 5.856, 0.973], [0.291, 3.951, 1.639], [7.821, 7.149, 8.475], [0.91, 4.668, 9.553], [8.405, 2.562, 9.997], [5.647, 5.978, 7.441], [6.139, 4.322, 5.33], [1.876, 6.831, 4.6], [9.876, 0.039, 0.922], [2.178, 8.002, 11.195], [11.012, 3.802, 7.356], [7.651, 4.12, 2.609], [3.629, 9.653, 8.952], [10.072, 9.029, 8.831], [10.806, 1.638, 5.576], [5.712, 7.2, 4.808], [1.499, 10.069, 6.822], [3.26, 3.291, 8.821], [3.51, 6.313, 9.598], [10.643, 6.405, 7.958], [6.265, 0.95, 5.756], [6.302, 1.752, 3.129]], "Si": [[1.534, 2.888, 1.529], [8.226, 5.484, 3.106], [2.021, 8.012, 3.45], [10.484, 5.161, 1.179], [6.64, 7.923, 3.714], [7.716, 4.291, 5.691], [6.943, 0.189, 7.006], [3.627, 4.638, 1.771], [4.41, 9.038, 1.925], [7.063, 5.73, 8.192], [8.027, 1.023, 9.661], [4.238, 10.538, 7.78], [0.369, 5.131, 8.069], [11.202, 0.501, 1.625], [2.319, 5.251, 4.507], [10.204, 0.683, 4.398], [2.563, 1.952, 8.11], [2.476, 10.302, 5.585]], "Sr": [[5.477, 2.569, 9.583], [4.223, 2.476, 4.742], [1.653, 8.053, 8.556], [10.82, 2.652, 9.976], [10.707, 11.051, 7.466], [10.65, 6.551, 4.884], [6.466, 8.94, 9.831], [2.311, 10.523, 10.883], [7.627, 10.776, 1.712]]}}, "structure_relaxed_by_dft": {"cubic_cell_side_angstrom": 11.193, "positions_angstrom": {"Al": [[3.653, 7.082, 11.114], [0.612, 7.947, 0.746], [5.202, 5.757, 5.73], [7.308, 1.595, 4.471], [2.507, 0.22, 2.941], [2.625, 4.923, 8.987], [9.413, 7.698, 7.929], [8.916, 9.453, 5.339], [9.727, 9.833, 10.448], [0.565, 3.013, 5.987], [6.233, 3.156, 2.112], [7.765, 3.998, 10.81]], "O": [[8.206, 10.516, 6.551], [4.719, 3.823, 2.642], [2.066, 9.342, 4.301], [3.641, 5.006, 5.34], [9.39, 0.257, 9.511], [1.387, 1.221, 8.913], [11.098, 6.4, 0.43], [0.128, 9.369, 11.035], [8.267, 9.221, 11.146], [5.869, 10.383, 7.781], [9.547, 8.102, 6.229], [4.696, 8.531, 0.401], [8.438, 5.379, 4.708], [6.912, 4.93, 9.565], [7.982, 4.797, 7.186], [2.778, 3.662, 0.752], [6.768, 0.405, 10.482], [10.887, 1.26, 3.022], [8.591, 0.58, 3.926], [3.405, 7.936, 2.643], [8.219, 2.804, 5.335], [10.385, 10.353, 4.863], [7.332, 1.274, 8.075], [1.8, 5.627, 7.52], [2.688, 0.427, 4.689], [0.994, 4.375, 4.928], [9.734, 5.653, 2.552], [2.112, 2.387, 6.57], [0.814, 1.659, 0.645], [6.365, 3.279, 0.398], [3.885, 0.915, 7.944], [9.334, 4.47, 0.2], [7.264, 6.679, 2.716], [2.512, 5.055, 2.917], [5.83, 8.934, 2.734], [0.704, 7.886, 2.537], [1.213, 10.722, 1.962], [3.808, 10.527, 2.021], [3.935, 9.954, 6.234], [7.88, 8.787, 4.134], [2.342, 2.015, 2.675], [4.231, 5.869, 1.002], [0.318, 3.944, 1.609], [7.788, 7.178, 8.415], [0.907, 4.605, 9.542], [8.313, 2.562, 9.948], [5.617, 5.958, 7.428], [6.107, 4.279, 5.35], [1.871, 6.842, 4.62], [9.84, 0.084, 0.877], [2.185, 7.99, 11.181], [10.932, 3.779, 7.347], [7.656, 4.023, 2.58], [3.625, 9.619, 8.954], [10.061, 9.031, 8.809], [10.749, 1.648, 5.542], [5.712, 7.15, 4.795], [1.485, 10.019, 6.816], [3.252, 3.269, 8.77], [3.49, 6.277, 9.582], [10.571, 6.377, 8.03], [6.21, 0.922, 5.708], [6.261, 1.709, 3.087]], "Si": [[1.561, 2.875, 1.523], [8.197, 5.41, 3.069], [2.008, 7.998, 3.446], [10.464, 5.14, 1.146], [6.641, 7.852, 3.689], [7.693, 4.253, 5.687], [6.905, 0.167, 6.955], [3.637, 4.648, 1.795], [4.413, 9.008, 1.942], [7.046, 5.745, 8.163], [7.962, 1.017, 9.609], [4.224, 10.472, 7.749], [0.336, 5.104, 8.073], [11.169, 0.517, 1.604], [2.297, 5.256, 4.514], [10.162, 0.696, 4.357], [2.55, 1.933, 8.063], [2.463, 10.256, 5.579]], "Sr": [[5.498, 2.654, 9.443], [4.196, 2.471, 4.759], [1.618, 8.037, 8.557], [10.746, 2.606, 9.94], [10.67, 11.033, 7.431], [10.597, 6.56, 4.788], [6.445, 8.911, 9.811], [2.338, 10.519, 10.874], [7.598, 10.743, 1.692]]}}, "run_times": ["melt and quench on the learned potential PET-MAD-S 1.6 (with VASP's single points, to correct its pressure), 6 runs (99 to 104 atoms): 6,743 to 7,274 s each on 4 vCPUs (AMD EPYC).", "r²SCAN+rVV10 relaxation in VASP, 6 runs (99 to 104 atoms): 337 to 1,379 s each on 16 vCPUs (AMD EPYC, Intel Xeon).", "r²SCAN response to a field in VASP, 4 runs (99 to 104 atoms): 1,061 to 1,781 s each on 16 vCPUs (AMD EPYC).", "r²SCAN+rVV10 force constants in VASP, 4 runs (99 to 104 atoms): 447 to 743 s each on 16 vCPUs (AMD EPYC, Intel Xeon).", "r²SCAN+rVV10 elastic constants in VASP, 6 runs (99 to 104 atoms): 1,083 to 1,846 s each on 16 vCPUs (AMD EPYC, Intel Xeon).", "HSE06 levels in VASP, 4 runs (99 to 104 atoms): 148 to 315 s each on 16 vCPUs (AMD EPYC, Intel Xeon).", "r²SCAN optical spectrum in VASP, 4 runs (99 to 104 atoms): 494 to 805 s each on 16 vCPUs (AMD EPYC, Intel Xeon)."]}